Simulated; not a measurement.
{"formula": "Hf3CuAu2Zn3", "space_group": "P-62m", "property": "orbital make-up of the electronic states", "method": {"name": "r²SCAN, with Löwdin's projections of the states", "program": "our DFT code", "known_error": "In our tests on 61 crystals, our DFT code and VASP agreed within 0.05 eV on a centre and 1 point on a share nine times in ten, but another choice of orbitals often changes a share by 10 to 60% of itself, and typically moves a centre by 0.1 eV, or by 0.3 for an early metal's d and 0.7 for a metal's p."}, "notes": ["Our DFT code projects the states on free atoms' orbitals, made orthogonal by Löwdin's method, and our own script averages over energy, so counts and shares are approximate.", "A shell's centre is the mean energy of the middle 80% of its filled states, over all its element's atoms, and its marks are the means around their 10% and 90% points. Its count includes its share of the bonds, so a formally empty shell has one too.", "In our tests against measurement (in arXiv:1505.05245 and arXiv:2007.11150), r²SCAN put the d states of Zn and Cd 1.6 to 3.2 eV too high.", "Energies are from the Fermi level, and states are counted down to −12 eV, or −17 for Hf 5d and Zn 3d. A shell may have gaps between its marks, so its centre is a mean and needn't be a level. Weight in a distant band can pull a mark far out, and the centre too.", "Densities of states are of both spins, and are converged to about 5%, except beside narrow peaks and in dips. Those at the Fermi level are averaged over about 0.1 eV, so beside a steep edge they take in its tail.", "The rest of the states lies in shells that aren't named, such as most elements' outer s, or in no orbital, as between the atoms. Most metals' empty p shells aren't projected on, so their neighbours' counts and shares take in part of that weight.", "These states are calculated without spin–orbit coupling, which would split Au 5d and Hf 5d."], "structure": {"cell": {"a": 7.158, "c": 3.463}, "sites": [["Hf", "3f", 0.3893, 0, 0], ["Cu", "1a", 0, 0, 0], ["Au", "2d", "1/3", "2/3", 0.5], ["Zn", "3g", 0.7473, 0, 0.5]], "relaxed_in": "r²SCAN", "starting_structure": "a calculated one from the Open Quantum Materials Database"}, "values": {"filled_shells": {"Hf 5d": {"electrons_per_atom": 3.4, "centre_eV": -2.57, "lower_mark_eV": -6.7, "upper_mark_eV": -0.4}, "Cu 3d": {"electrons_per_atom": 9.7, "centre_eV": -3.47, "lower_mark_eV": -4.2, "upper_mark_eV": -2.7}, "Au 5d": {"electrons_per_atom": 9.4, "centre_eV": -5.96, "lower_mark_eV": -7.1, "upper_mark_eV": -4.8}, "Zn 3d": {"electrons_per_atom": 9.9, "centre_eV": -7.36, "lower_mark_eV": -7.6, "upper_mark_eV": -6.6}}, "states_at_the_fermi_level_per_eV_per_atom": 0.26, "mean_states_per_eV_per_atom_in_ranges_from_the_fermi_level": {"−1.5 to 0 eV": 0.57, "−0.3 to 0 eV": 0.51, "0 to 0.3 eV": 0.32, "0 to 1.5 eV": 0.5}, "shares_at_the_fermi_level_percent": {"Hf 5d": 67, "Au 5d": 6, "Cu 3d": 2, "Zn 3d": 1, "the rest": 24}, "states_at_the_fermi_level_per_eV_per_atom_of_its_element": {"Hf 5d": 0.52, "Cu 3d": 0.045, "Au 5d": 0.068, "Zn 3d": 0.007}}, "ground_state": {"method": "r²SCAN", "program": "our DFT code", "energy_above_hull_meV_per_atom": 7, "magnetic_order": "none"}, "notes_on_the_results": {"notes": ["Within 1.5 eV of the Fermi level the density of states, per eV and atom and averaged over about 0.1 eV, is highest (0.78) at +1.10 eV. Within 1.5 eV of the Fermi level it is lowest (0.26) at the Fermi level."]}, "run_times": {"this_property": ["Our DFT code, r²SCAN single point with density of states (9 atoms, 360 k-points, 2,299-point k-mesh for the density of states): 32 s on 16 vCPUs (AMD EPYC)."]}}